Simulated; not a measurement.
{"formula": "Ca2CuHfSe5", "space_group": "Cmc2_1", "property": "Bader charges", "method": {"name": "r²SCAN, with Bader's analysis of the density", "program": "our DFT code", "known_error": "In our tests on over 100 crystals, our DFT code's and VASP's mean charges of an element differed by 0.01 e in the median, and by about 0.3 e at most, in perchlorates, where our DFT code's match a calculation with all the electrons."}, "notes": ["Sites are numbered by element in the order of the structure's list, and are given only where an element's atoms differ by 0.05 e or more.", "A Bader charge is not an oxidation state: in a salt it's usually smaller, and in an alloy it also counts how the atoms share the space.", "Our own script averages the atoms' charges, and gives any maximum of the density on a bond between two like atoms of a non-metal or metalloid to those atoms.", "Electrons between the atoms, as in an electride, count as an atom's unless the density has a maximum there.", "The values leave out spin–orbit coupling."], "structure": {"cell": {"a": 3.875, "b": 17.542, "c": 12.283}, "sites": [["Ca", "4a", 0, 0.1136, 0], ["Ca", "4a", 0, 0.119, 0.3522], ["Cu", "4a", 0, 0.4342, 0.2495], ["Hf", "4a", 0, 0.1968, 0.6626], ["Se", "4a", 0, 0.0443, 0.6446], ["Se", "4a", 0, 0.2935, 0.0122], ["Se", "4a", 0, 0.302, 0.3156], ["Se", "4a", 0, 0.3498, 0.673], ["Se", "4a", 0, 0.5006, 0.416]], "relaxed_in": "r²SCAN", "starting_structure": "a calculated one from the Alexandria database"}, "values": {"mean_charges_e": {"Ca": 1.52, "Cu": 0.4, "Hf": 2.09, "Se": -1.11}, "charges_of_unlike_sites_e": {"Se1": -0.78, "Se2": -1.21, "Se3": -1.13, "Se4": -1.31, "Se5": -1.09}, "mean_basin_volumes_Å3": {"Ca": 14.1, "Cu": 13.6, "Hf": 13.2, "Se": 30.7}}, "ground_state": {"method": "r²SCAN", "program": "our DFT code", "energy_above_hull_meV_per_atom": 84, "magnetic_order": "none"}, "run_times": {"this_property": ["Our DFT code, r²SCAN single point with Bader charges (18 atoms, 240 k-points): 40 s on 16 vCPUs (AMD EPYC)."]}}